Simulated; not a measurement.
{"formula": "Cs2NbIBr5", "space_group": "I4mm", "property": "band gap", "method": {"name": "HSE06, without phonons or spin–orbit coupling", "program": "dft", "known_error": "In our one test on a magnet of a 4d or 5d metal HSE06's gap was about 2 eV wider than the measured one, and in 44 magnetic insulators of 3d metals it missed by 0.7 eV on average."}, "notes": ["Spin–orbit coupling, which is left out, may narrow this gap.", "In our tests on 207 iodides, it took 0.2 eV off the gap in the median, and up to 0.5.", "An atomic sphere holds only a third to three quarters of a 4d or 5d ion's spin.", "Coordinates of k are in the reciprocal axes of the conventional cell.", "The remaining notes are on the crystal's structure and ground state.", "r²SCAN+rVV10 can choose the wrong magnetic order, or give one to a crystal that really has none."], "caution": "The crystal's structure or ground state is in some doubt; see the notes after the results.", "values": {"band_gap_eV": 1.2, "gap_type": "direct", "valence_top_at": "zone-boundary point k = (0, 0, 1)", "conduction_bottom_at": "zone-boundary point k = (0, 0, 1)", "least_direct_gap_eV": 1.2, "band_gap_with_spin_orbit_eV": null, "sizes_of_the_largest_moments_within_atomic_spheres_μB": {"Nb": 0.7}}, "structure": {"cell": {"a": 7.657, "c": 10.942}, "sites": [["Cs", "4b", 0, 0.5, 0], ["Nb", "2a", 0, 0, 0.2487], ["I", "2a", 0, 0, 0.5062], ["Br", "2a", 0, 0, 0.0107], ["Br", "8c", 0.2379, 0.2379, 0.2509]], "relaxed_in": "r²SCAN+rVV10", "starting_structure": "a calculated one from the Alexandria database"}, "ground_state": {"method": "r²SCAN+rVV10", "program": "dft", "energy_above_hull_meV_per_atom": 5, "band_gap_eV": 0.16, "band_gap_with_spin_orbit_eV": 0.16, "magnetic_order": "ferromagnetic", "kind_of_order_is_decided_in_this_method": false}, "notes_on_the_results": {"notes": ["Both edges belong to the majority spin.", "The conduction bands are as low at Γ, to within 0.01 eV.", "HSE06 with spin–orbit coupling isn't set up here for magnets. The change that the coupling makes in r²SCAN+rVV10 would leave a gap of 1.20 eV, but what it does to this partly filled shell there needn't hold in HSE06.", "The remaining notes are on the crystal's structure and ground state.", "The magnetic order is undecided, since the lowest states are too close to rank with confidence.", "A distortion to a lower symmetry strains the crystal by up to 0.2% and shifts atoms by up to 0.01 Å, which is averaged out in the structure that is given."]}, "run_times": {"this_property": ["HSE06 single point with band energies, 2 runs (9 atoms, 3×3×3 k-mesh, spin-polarised): 19 s (bands at 4 k-points) and 39 s (bands at 5 k-points) on 16 vCPUs."]}}